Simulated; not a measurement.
{"formula": "RbMgH3", "space_group": "R-3m", "property": "effective masses", "method": {"name": "r²SCAN without spin–orbit coupling or phonons, as the bare bands' conductivity masses, averaged over each edge's carriers at 300 K", "program": "The DFT code and BoltzTraP2 26.3.1", "known_error": "In our tests against HSE06 with spin–orbit coupling, r²SCAN's mean masses were 8% off for the electrons of 12 semiconductors and 13% off for the holes of nine, which were mostly too light."}, "notes": ["A carrier's mass is the harmonic mean over directions.", "The distance to the next band is the least at one k-point, among the states within 0.1 eV of the edge.", "Coordinates of k are in the reciprocal axes of the conventional cell.", "The remaining notes are on the crystal's structure and ground state.", "The gap in r²SCAN is typically 20 to 30% too narrow, by our tests."], "caution": "The crystal's structure or ground state is in some doubt; see the notes after the results.", "structure": {"cell": {"a": 5.975, "c": 22.001}, "sites": [["Rb", "3a", 0, 0, 0], ["Rb", "6c", 0, 0, 0.2143], ["Mg", "3b", 0, 0, 0.5], ["Mg", "6c", 0, 0, 0.3788], ["H", "9e", 0.5, 0, 0], ["H", "18h", 0.1428, 0.8572, 0.5589]], "relaxed_in": "r²SCAN", "starting_structure": "a calculated one from the Alexandria database"}, "values": {"electron_mass_mₑ": 0.42, "electron_masses_by_direction_mₑ": {"in the ab plane": 0.4, "along c": 0.47}, "electron_density_of_states_mass_mₑ": 0.41, "effective_density_of_conduction_states_at_300_K_per_cm3": 6.7e+18, "conduction_bottom_at": "zone-boundary point k = (0, 0, 1.5)", "distance_to_the_next_conduction_band_eV": 1.31, "hole_mass_mₑ": 1.1, "hole_masses_by_direction_mₑ": {"in the ab plane": 1.3, "along c": 0.86}, "hole_density_of_states_mass_mₑ": 2.6, "effective_density_of_valence_states_at_300_K_per_cm3": 1.1e+20, "valence_top_at": "zone-boundary point k = (0.5, 0, 0.5)", "distance_to_the_next_valence_band_eV": 0.43}, "ground_state": {"method": "r²SCAN", "program": "dft", "energy_above_hull_meV_per_atom": 6, "magnetic_order": "none"}, "notes_on_the_results": {"notes": ["The remaining notes are on the crystal's structure and ground state.", "The crystal lies 6 meV per atom above another structure of this formula, one from the Materials Project in space group P6_3/mmc."]}, "run_times": {"this_property": ["r²SCAN single point with band energies, 2 runs (15 atoms, 49 k-points): 5 s (bands at 8 k-points) and 6 s (bands at 32 k-points) on 4 vCPUs (Intel Xeon).", "r²SCAN single point with band energies, 4 runs (15 atoms, 49 k-points): from 6 s (bands at 241 k-points) to 11 s (bands at 320 k-points) on 16 vCPUs (Intel Xeon), summing to 35 s.", "BoltzTraP2, band interpolation and Boltzmann transport (15 atoms, 3 bands, 456 irreducible k-points): 14 s on 4 vCPUs (AMD EPYC).", "Together these used 11 vCPU-minutes."]}}